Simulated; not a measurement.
{"formula": "Sc3IrPd2", "space_group": "P4/mmm", "property": "Mössbauer parameters", "of": {"nucleus": "193Ir"}, "method": {"name": "r²SCAN", "program": "dft", "known_error": "These runs use's own PAW data, which differ from the ground state's."}, "notes": ["Spin–orbit coupling is left out, which can move the gradients at and beside Ir. In our tests it moved some heavy elements' by next to nothing, and Bi's in Bi₂Se₃ by over half."], "structure": {"cell": {"a": 3.209, "c": 10.141}, "sites": [["Sc", "1a", 0, 0, 0], ["Sc", "2g", 0, 0, 0.3389], ["Ir", "1d", 0.5, 0.5, 0.5], ["Pd", "2h", 0.5, 0.5, 0.1678]], "relaxed_in": "r²SCAN", "starting_structure": "a guess, made by putting other elements into another crystal's structure, and relaxing or resizing it with learned potentials"}, "values": {"sites": {"Ir": {"isomer_shift_mm_per_s": 1.32, "quadrupole_splitting_mm_per_s": 0.17, "Vzz_1e21_V_per_m2": 1.1, "asymmetry": 0, "Vzz_axis": "along c"}}}, "ground_state": {"method": "r²SCAN", "program": "dft", "energy_above_hull_meV_per_atom": 13, "magnetic_order": "none"}, "notes_on_the_results": {"notes": ["The parameters are for atoms at rest. Velocities are for the γ ray of 73 keV. The splitting has the sign of eQVzz, for the ground level's tabulated quadrupole moment Q of +751 mb (Stone, IAEA, INDC(NDS)-0833, 2021).", "At Ir, a coarser mesh of k-points changes the quadrupole splitting by 0.04 mm/s.", "By Löwdin's projections in the DFT code, Ir's d orbitals hold 8.12 electrons, and dxy + dx²−y² − (dxz + dyz)/2 − dz² is −0.08, with z along the axis of Vzz. These counts move charge from anions to cations, so they compare only between sites with like neighbours, and to about 0.03 electron. A positive imbalance makes Vzz more positive, but uneven p orbitals, which aren't counted, often outweigh it.", "The isomer shift is against Ir metal, from the density at the nucleus by a straight line that is fitted to the measured shifts of 7 sites. So few sites make the known error itself unsure, and five of them are complex ions, which we calculated in salts of our own choice."]}, "run_times": {"this_property": ["r²SCAN single point with electric field gradients (6 atoms, 3,888 k-points): 49 s on 4 vCPUs (Intel Xeon).", "r²SCAN single point with electric field gradients on a coarser k-mesh as a check (6 atoms, 1,800 k-points): 17 s on 4 vCPUs (Intel Xeon).", "r²SCAN single point (6 atoms, 864 k-points): 10 s on 4 vCPUs (Intel Xeon).", "Together these used 5.1 vCPU-minutes."]}}